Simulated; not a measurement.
{"formula": "Fe2Co5SiB2", "space_group": "P4/mbm", "property": "electric field gradients and quadrupole couplings", "method": {"name": "r²SCAN", "program": "dft", "known_error": "In our tests on 74 crystals, none a known magnet or with a U, 83 quadrupole couplings lay typically 10% from the measured ones, but small ones can be far off, and in four salts with nearly degenerate d orbitals Fe's Mössbauer splittings were mostly 1.6 to 3 times too large."}, "notes": ["The gradients are for atoms at rest. Vzz is the tensor's principal value of largest size. A coupling is the size of eQVzz/h, for the isotope's tabulated quadrupole moment Q (Stone, IAEA, INDC(NDS)-0833, 2021). A site's number counts its element's sites in the structure's order.", "At Fe, Co1, Co2 and Si, a coarser mesh of k-points may change the gradient by up to a quarter, or by 0.04 × 10²¹ V/m² where it is small.", "The gradients are those of the magnetic state, whose order, uneven filling of the orbitals or slight distortion can give a site a gradient or an asymmetry that the structure's symmetry forbids. Where it makes a site's atoms differ, the largest is given. An NQR line leaves out the hyperfine field of that order, which would split it.", "The remaining notes are on the crystal's structure and ground state.", "r²SCAN puts the magnetic metals Cr, Fe and Co too low in energy beside many of their compounds, so one that has been made can seem unstable, most of all where that element is among its competing phases.", "r²SCAN can give a metal moments that are too large, or that the real one lacks, and can choose the wrong order."], "values": {"sites": {"Fe": {"Vzz_1e21_V_per_m2": 2.98, "asymmetry": 0.05}, "Co1": {"Vzz_1e21_V_per_m2": 5.19, "asymmetry": 0.42, "isotope": "59Co", "quadrupole_coupling_size_MHz": 52.7, "highest_NQR_line_MHz": 11.1}, "Co2": {"Vzz_1e21_V_per_m2": 2.95, "asymmetry": 0.69, "isotope": "59Co", "quadrupole_coupling_size_MHz": 30.0, "highest_NQR_line_MHz": 6.1}, "Si": {"Vzz_1e21_V_per_m2": 2.11, "asymmetry": 0.0}, "B": {"Vzz_1e21_V_per_m2": -0.32, "asymmetry": 0.44, "Vzz_axis": "along c", "isotope": "11B", "quadrupole_coupling_size_MHz": 0.317, "highest_NQR_line_MHz": 0.163}}}, "structure": {"cell": {"a": 8.432, "c": 2.757}, "sites": [["Fe", "4g", 0.1758, 0.6758, 0], ["Co", "2c", 0, 0.5, 0.5], ["Co", "8j", 0.0695, 0.2124, 0.5], ["Si", "2a", 0, 0, 0], ["B", "4g", 0.3755, 0.8755, 0]], "relaxed_in": "r²SCAN", "starting_structure": "a calculated one from the Alexandria database"}, "ground_state": {"method": "r²SCAN", "program": "dft", "energy_above_hull_meV_per_atom": 45, "magnetic_order": "ferromagnetic"}, "notes_on_the_results": {"notes": ["By Löwdin's projections, B's p orbital along the axis of Vzz holds 0.94 electrons, and the two across it 0.98 each on average. These counts move charge from anions to cations, so they compare only between sites with like neighbours, and to about 0.03 electron. In our tests an imbalance of under 0.2 electron followed the gradient poorly."]}, "run_times": {"this_property": ["r²SCAN single point with electric field gradients, 2 runs (20 atoms, spin-polarised): 29 s (450 k-points) and 55 s (936 k-points) on 16 vCPUs (AMD EPYC).", "r²SCAN single point (20 atoms, 450 k-points, spin-polarised): 41 s on 16 vCPUs (AMD EPYC).", "Together these used 33 vCPU-minutes."]}}